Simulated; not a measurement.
{"subject": "Diffusion of one Os adatom on Cu(110)", "series": ["Adatoms on Cu(110), in which the adatom changes", "Os adatoms on metals' fcc (110) faces, in which the substrate's metal changes"], "substrate": "The cell has Cu₈₄ and one adatom, in 10.07 × 10.68 Å at 90°, and is 23.1 Å high. It was cut from the fcc crystal (a = 3.561 Å in r²SCAN+rVV10), with close-packed rows along x, and its lowest 36 atoms are held. The clean slab was relaxed in each semilocal method, also from one random shake, which found nothing lower by over 0.02 eV. No other reconstruction was tried, whatever the real face does.", "method": {"r²SCAN+rVV10": "Plane-wave PAW in the DFT code, with a cutoff of 570 eV (the middle of a smooth one), 3 × 3 k-points centred on Γ, Gaussian smearing of 0.15 eV extrapolated to zero, and a dipole correction. Spin is collinear, with a free moment. Each site and saddle is converged to 0.03 eV/Å on DFT's own forces, and each saddle's DFT curvature along its path is negative or nearly zero, unless a doubt says otherwise. Forces had an SCF tolerance of 1e-6 eV an atom, which is looser than the default. Each energy had the default, and the program's search for lower electronic states.", "PBEsol": "Converged in the same way at its own lattice constant (+0.1%), with a cutoff of 420 eV. Its points began at r²SCAN+rVV10's, and it had no search of its own for other sites or paths.", "RPBE": "Converged in the same way at its own lattice constant (+3.2%), with a cutoff of 420 eV. Its points began at r²SCAN+rVV10's, and it had no search of its own for other sites or paths.", "search": "The learned potential PET-MAD-S v1.6.0 and then PET-OMat-S v1.0.0, corrected to this case's 49 r²SCAN+rVV10 points, proposed the structures. From 7 unlike places it found 1 site and traced 2 paths between sites, and 2 exchanges with one surface atom, of which DFT followed the lowest if it came within about 0.6 eV of the hops. Every energy here is DFT's, but which sites a saddle joins, and the stability of each point in other directions, rest on that corrected potential.", "left_out": "The energies have no zero-point or thermal part, and no spin–orbit coupling. The cell is neutral, and the surface has no defects but those named."}, "known_errors": ["Against 87 measured barriers on flat faces, mostly of metals, r²SCAN+rVV10's median error is 26% (0.08 eV), more often too high than too low, which misses our mark of 20%. Between cases that share an adatom or a substrate and differ by over 0.1 eV, it has the right order in 169 of 186 pairs, with a mean error of 47% of the mean difference. The measurements have errors too, and those of different laboratories sometimes differ severalfold. On the 67 that all three have, the median errors are 25% in r²SCAN+rVV10, 26% in PBEsol and 19% in RPBE.", "Against 26 measured adsorption energies of metal atoms, nearly all on metals, r²SCAN+rVV10's median error is 26% (0.53 eV; always guessing the measured median gives 15%), and it binds too strongly in 21. That misses our mark of 10%.", "A harder search from other starts, begun on another potential, was made for 24 random cases of this sort. It changed none of 31 barriers by over 0.03 eV, and 2 more had a value in only one of the searches. Rearranged structures are only met by chance, and it met one over 0.1 eV below the usual search's lowest in 1 of those cases. In one its lowest site was 1.6 eV (20%) higher.", "In 15 random cases on flat metals, two more layers with a finer k-mesh and more vacuum changed barriers by a mean of 0.01 eV (2% of their mean size) and at most 0.03 eV, and adsorption energies by a mean of 0.04 eV (1% or less of their mean size) and at most 0.14 eV. In 1 case the larger cell gave no barrier. In one more the two cells' lowest sites were unlike structures, 2.8 eV apart.", "In 11 random cases on flat metals, a wider cell changed barriers by a mean of 0.01 eV (3% of their mean size) and at most 0.07 eV, and adsorption energies by a mean of 0.04 eV (1% of their mean size) and at most 0.11 eV. In one more the two cells' lowest sites were unlike structures, 1.1 eV apart."], "meanings": "An adsorption energy is from the clean slab and the free atom, and is negative where the atom binds. A barrier for hopping is the highest saddle on the lowest route that was found from the adatom's lowest site to a copy of it, less that site's energy. A structure counts as rearranged, and not as a site, if an atom of the slab has left its place, or if the adatom lies over 2 Å below where it would touch the slab from above (by covalent radii). In an exchange the adatom takes a surface atom's place, and that atom becomes the adatom. Its barrier also counts from the lowest site.", "doubts": ["Some of these results are doubtful; see the notes after them."], "energies_eV": {"barrier for exchange with a surface atom": {"r²SCAN+rVV10": 0.314, "PBEsol": 0.244, "RPBE": 0.212}, "adsorption energy": {"r²SCAN+rVV10": -5.149, "PBEsol": -5.781, "RPBE": -4.257}, "adsorption energy in the rearranged structure": {"r²SCAN+rVV10": -5.696}}, "not_found": ["r²SCAN+rVV10 has no barrier for hopping in the easiest direction, as it didn't converge on a saddle at the top of the path.", "r²SCAN+rVV10 has no barrier for hopping in any other direction, as it didn't converge on a saddle at the top of the path."], "agreement_between_methods": ["The adsorption energy spans 1.524 eV among these 3 methods, or 30% of their mean size.", "They agree on the sign of each energy that more than one of them gives."], "rates_per_second": {"about": "At 25, 100, 250 and 400 °C, for crossing one copy of that saddle from the site that its barrier counts from, by transition-state theory with no tunnelling or recrossing. The prefactors haven't been checked against measurements, and an error of 0.1 eV in a barrier changes a rate 49-fold at 25 °C and 5.6-fold at 400 °C.", "exchange with a surface atom": {"prefactor": "6.2e12, 7.8e12, 1.1e13, 1.4e13 (assumed to be kT/h, so these rates may be tenfold off or more)", "r²SCAN+rVV10": "3.1e7, 4.5e8, 1.0e10, 6.3e10", "PBEsol": "4.7e8, 3.9e9, 4.9e10, 2.1e11", "RPBE": "1.6e9, 1.1e10, 9.9e10, 3.6e11", "fastest_over_slowest": "53, 24, 9.6, 5.8"}}, "routes_in_r²SCAN+rVV10": {"barrier for exchange with a surface atom": "On the corrected potential the Cu atom that is pushed out ends 4.4 Å from where the adatom was, across the close-packed rows."}, "sites_and_saddles_in_r²SCAN+rVV10": {"lowest site": {"place": "a hollow of the trough", "nearest_neighbours_A": "1 Cu at 2.41, 4 Cu at 2.48", "height_over_the_clean_slab's_outermost_atom_A": 1.14, "most_displaced_atom_of_the_slab": "Cu, by 0.13 Å", "adatom's_Bader_charge_e": -0.25, "adatom's_Hirshfeld_moment_muB": 2.19, "cell's_moment_muB": 2.18, "change_in_the_work_function_eV": -0.02, "atoms_around_the_adatom_A": "Os 0.00 0.00 0.00; Cu 0.00 0.00 -2.41; Cu -1.27 1.83 -1.09; Cu -1.27 -1.83 -1.09; Cu 1.28 -1.83 -1.09; Cu 1.28 1.83 -1.09; Cu -2.51 0.00 -2.23; Cu 2.52 0.00 -2.24; Cu -1.26 -1.79 -3.58; Cu -1.26 1.80 -3.58; Cu 1.27 -1.79 -3.58; Cu 1.27 1.80 -3.58"}, "saddle of the exchange": {"energy_over_the_lowest_site_eV": 0.314, "nearest_neighbours_A": "1 Cu at 2.38, 1 Cu at 2.43, 1 Cu at 2.45, 1 Cu at 2.53, 1 Cu at 2.58, 1 Cu at 2.81", "height_over_the_clean_slab's_outermost_atom_A": 0.9, "most_displaced_atom_of_the_slab": "Cu, by 0.94 Å, with its neighbours 1 Cu at 2.35, 1 Cu at 2.37, 1 Os at 2.43, 1 Cu at 2.53, 1 Cu at 2.62, 1 Cu at 2.72 Å", "adatom's_Bader_charge_e": -0.3, "adatom's_Hirshfeld_moment_muB": 2.0, "cell's_moment_muB": 2.16, "change_in_the_work_function_eV": 0.04, "adatom's_rough_share_of_the_motion_along_the_path": 0.44, "atoms_around_the_adatom_A": "Os 0.00 0.00 0.00; Cu 0.76 0.28 -2.24; Cu -0.56 -2.32 -0.43; Cu -0.58 2.22 -0.84; Cu 1.88 -1.46 -0.84; Cu -1.72 0.26 -1.91; Cu 1.89 1.91 -0.82; Cu -2.93 -1.56 -0.84; Cu -0.52 -1.54 -3.29; Cu -3.05 2.08 -0.87; Cu 3.27 0.25 -2.04; Cu -0.52 2.09 -3.34; Cu 0.78 -3.33 -2.10; Cu 2.02 -1.53 -3.34"}, "end of the exchange": {"nearest_neighbours_A": "1 Cu at 2.47, 1 Cu at 2.49, 2 Cu at 2.50, 3 Cu at 2.52, 1 Cu at 2.54", "height_over_the_clean_slab's_outermost_atom_A": 0.04, "most_displaced_atom_of_the_slab": "Cu, by 2.51 Å, with its neighbours 1 Cu at 2.39, 2 Cu at 2.45, 1 Os at 2.47, 1 Cu at 2.49 Å", "place": "in the place of the atom that it pushed out", "adatom's_Bader_charge_e": -0.33, "adatom's_Hirshfeld_moment_muB": 1.16, "cell's_moment_muB": 1.43, "change_in_the_work_function_eV": 0.03, "atoms_around_the_adatom_A": "Os 0.00 0.00 0.00; Cu -1.32 -1.76 1.13; Cu 1.28 -1.78 -1.17; Cu 0.02 0.04 -2.50; Cu -1.25 1.83 -1.17; Cu -1.26 -1.78 -1.27; Cu 2.52 0.04 -0.01; Cu 1.28 1.84 -1.16; Cu -2.54 0.07 0.03; Cu -2.52 0.04 -2.47; Cu 2.54 0.03 -2.46; Cu -0.01 -3.55 0.01; Cu 0.01 3.60 -0.02"}}, "clean_surface": {"work_function_eV": {"r²SCAN+rVV10": 4.44, "PBEsol": 4.48, "RPBE": 4.18}, "top_layer's_d_band_centre_from_the_Fermi_level_eV": {"r²SCAN+rVV10": {"Cu": -2.43}}}, "free_atom": {"moment_muB": {"r²SCAN+rVV10": 4.0, "PBEsol": 4.0, "RPBE": 4.0}}, "notes_on_the_results": {"doubts": ["The search met a structure in which the atom has gone beneath the surface, or displaced or reacted with its atoms, and which is 0.55 eV lower in r²SCAN+rVV10. So any barriers are those of a metastable adatom. In r²SCAN+rVV10 that structure is the exchange's end."]}, "run_times": ["r²SCAN+rVV10 relaxation of a bulk metal in the DFT code (1 atoms): 8 s on 8 vCPUs (AMD EPYC).", "r²SCAN+rVV10 relaxation of a clean slab (84 atoms): 425 s on 16 vCPUs (AMD EPYC).", "search for sites and paths on the learned potential PET-MAD-S v1.6.0 (85 atoms): 226 s on 8 vCPUs (AMD EPYC).", "r²SCAN+rVV10 single points that steer the search in the DFT code, 4 runs (85 atoms): 14 to 30 s each on one H100.", "search for sites and paths on the learned potential PET-OMat-S v1.0.0, corrected to the DFT points so far, 4 runs (85 atoms): 120 to 159 s each on 8 vCPUs (Intel Xeon).", "r²SCAN+rVV10 points that settle a minimum, and its search for lower states, in the DFT code, 2 runs (85 atoms): 46 to 51 s each on one H100.", "r²SCAN+rVV10 points that settle a saddle, and its search for lower states, in the DFT code, 5 runs (85 atoms): 46 to 1,030 s each on one H100.", "r²SCAN+rVV10 single point of a clean slab, with the search for lower states, in the DFT code (84 atoms): 1,693 s on 16 vCPUs (Intel Xeon).", "r²SCAN+rVV10 states of a free atom in the DFT code (1 atoms): 363 s on 8 vCPUs (AMD EPYC).", "PBEsol relaxation of a bulk metal in the DFT code (1 atoms): 7 s on 8 vCPUs (AMD EPYC).", "PBEsol relaxation of a clean slab, 2 runs (84 atoms): 30 to 245 s each on 16 vCPUs (AMD EPYC).", "PBEsol single point of a clean slab, with the search for lower states, in the DFT code (84 atoms): 241 s on 16 vCPUs (AMD EPYC).", "PBEsol states of a free atom in the DFT code (1 atoms): 23 s on 8 vCPUs (AMD EPYC).", "PBEsol points that settle a minimum, and its search for lower states, in the DFT code (85 atoms): 44 s on one H100.", "PBEsol points that settle a saddle, and its search for lower states, in the DFT code (85 atoms): 36 s on one H100.", "RPBE relaxation of a bulk metal in the DFT code (1 atoms): 6 s on 8 vCPUs (AMD EPYC).", "RPBE relaxation of a clean slab, 2 runs (84 atoms): 29 to 254 s each on 16 vCPUs (AMD EPYC).", "RPBE single point of a clean slab, with the search for lower states, in the DFT code (84 atoms): 245 s on 16 vCPUs (AMD EPYC).", "RPBE states of a free atom in the DFT code (1 atoms): 55 s on 8 vCPUs (AMD EPYC).", "RPBE points that settle a minimum, and its search for lower states, in the DFT code (85 atoms): 46 s on one H100.", "RPBE points that settle a saddle, and its search for lower states, in the DFT code (85 atoms): 60 s on one H100."]}